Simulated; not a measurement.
{"formula": "LiMg4V3O12", "space_group": "I-42d", "property": "band gap", "method": {"name": "HSE06, without phonons or spin–orbit coupling, but for the values that name the coupling", "program": "dft"}, "notes": ["HSE06's band edges were sought on its k-mesh, at points where the ground state's bands lie at or near their edges, and where its own levels pointed to a narrower gap. So a place that symmetry doesn't fix is usually taken from those bands, and is only rough.", "Coordinates of k are in the reciprocal axes of the conventional cell."], "structure": {"cell": {"a": 6.856, "c": 18.85}, "sites": [["Li", "4a", 0, 0, 0], ["Mg", "8c", 0, 0, 0.275], ["Mg", "8d", 0.2572, 0.25, 0.125], ["V", "4b", 0, 0, 0.5], ["V", "8d", 0.851, 0.25, 0.125], ["O", "16e", 0.0103, 0.2117, 0.1942], ["O", "16e", 0.042, 0.2284, 0.3517], ["O", "16e", 0.0524, 0.2093, 0.5455]], "relaxed_in": "r²SCAN", "starting_structure": "a measured one from the Crystallography Open Database"}, "values": {"band_gap_eV": 4.93, "gap_type": "indirect", "valence_top_at": "zone-boundary point k = (0.5, 0.5, 0)", "conduction_bottom_at": "zone-boundary point k = (0.5, 0, 0.5)", "least_direct_gap_eV": 4.98, "least_direct_gap_at": "near k = (0.43, 0, 0.11)", "band_gap_with_spin_orbit_eV": 4.93}, "ground_state": {"method": "r²SCAN", "program": "dft", "energy_above_hull_meV_per_atom": 5, "band_gap_eV": 3.66, "magnetic_order": "none"}, "notes_on_the_results": {"notes": ["Spin–orbit coupling doesn't change the gap in r²SCAN on this structure, and so is taken not to change HSE06's."], "on_the_method": {"known_error": "In our tests on 35 oxides of early transition metals to which it gave over 4 eV, HSE06's gap was always wider than the measured one, mostly an edge of absorption, by 1.0 eV on average."}}, "run_times": {"this_property": ["HSE06 single point with band energies (40 atoms, 16 k-points, bands at 3 k-points): 46 s on 16 vCPUs (AMD EPYC).", "r²SCAN+SOC single point with band energies (40 atoms, 32 k-points, with a search for the band edges over many further k-points): 1.9 min on 16 vCPUs (AMD EPYC).", "Together these used 43 vCPU-minutes.", "Of these, the runs added for a study of the band edges with spin–orbit coupling (methods run: r²SCAN+SOC) used 30 vCPU-minutes.", "A calculation may also rest on runs that weren't added for it."]}}